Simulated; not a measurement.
{"formula": "Tl2PbZnF6", "space_group": "R-3", "property": "refractive index and optical absorption", "method": {"name": "r²SCAN by independent particles, moved to HSE06's gap, without excitons, local fields, phonons or spin–orbit coupling", "program": "dft", "known_error": "In our tests on 54 crystals with direct gaps over 1.2 eV, it missed the refractive index measured below the gap by 3% on average, while Abbe numbers were about a quarter too high, and absorption near the edge was often only half the measured."}, "notes": ["If p, d or f levels of Tl and Pb form a band edge, spin–orbit coupling mixes them, which can brighten a weak or forbidden transition, though not one that parity forbids.", "The onsets share the error of HSE06's gap. In our tests on ten halides of Tl or Pb, HSE06 without spin–orbit coupling missed the measured gap by 0.3 eV on average, either way.", "In our tests on five halides of Tl or Pb, HSE06's gap with the coupling was 0.4 to 1.0 eV narrower than the measured one.", "Coordinates of k are in the reciprocal axes of the conventional cell.", "The remaining notes are on the crystal's structure and ground state.", "Without spin–orbit coupling, the gap in r²SCAN of a halide of Tl or Pb is typically about 10% too narrow.", "With spin–orbit coupling a gap in r²SCAN is usually too narrow, so it needn't be nearer the real one than the gap without."], "caution": "Some of these results are doubtful; see the notes after them.", "structure": {"cell": {"a": 6.384, "c": 14.556}, "sites": [["Tl", "6c", 0, 0, 0.2597], ["Pb", "3a", 0, 0, 0], ["Zn", "3b", 0, 0, 0.5], ["F", "18f", 0.0442, 0.4656, 0.2498]], "relaxed_in": "r²SCAN", "starting_structure": "a calculated one from the Alexandria database"}, "values": {"refractive_index_at_long_wavelengths": 1.83, "electronic_permittivity": 3.36, "refractive_index_at_589_nm": 1.87, "refractive_index_at_589_nm_by_polarisation": {"across c": 1.86, "along c": 1.89}, "birefringence_at_long_wavelengths": 0.018, "birefringence_at_589_nm": 0.023, "abbe_number": 30, "onset_of_direct_absorption_at_1_per_μm_eV": 4.89, "onset_above_band_gap_eV": 0.12, "onset_of_direct_absorption_at_10_per_μm_eV": 5.56, "direct_absorption_at_589_nm_per_μm": 0, "efficiency_of_an_ideal_solar_cell_0.5_μm_thick_by_direct_absorption_percent": 0.0}, "ground_state": {"method": "r²SCAN", "program": "dft", "energy_above_hull_meV_per_atom": 34, "magnetic_order": "none"}, "notes_on_the_results": {"notes": ["Every transition is moved up by 0.99 eV, which makes the least direct gap 4.88 eV, as in HSE06. The band gap in HSE06 is 4.77 eV, and without phonons nothing is absorbed between the two.", "The transition across r²SCAN's least direct gap, at a point near k = (0.47, −0.25, 1.44), is weak: its Kane energy 2|p|²/m is 0.37 eV, as a mean over polarisations (0.14 across c and 0.84 along c). The first transition at that point whose mean Kane energy is 1 eV or more lies 0.70 eV higher.", "The polarisations' onsets lie close together: their spread, from where one reaches 1 per μm to where all do, is 0.04 eV.", "Up to 12 eV, the mean ε₂, smoothed by 0.1 eV, has peaks of 4.4 at 6.9 eV and 4.6 at 9.0 eV.", "Spin–orbit coupling, which is left out, narrows the least direct gap by 0.22 eV, and may move the onsets by as much.", "The remaining notes are on the crystal's structure and ground state.", "The crystal's relaxation began in space group P-1 with 10 atoms in the primitive cell, and ended within 0.03 Å of the higher symmetry of space group R-3."]}, "run_times": {"this_property": ["HSE06 single point with band energies (10 atoms, 3×3×3 k-mesh, bands at 11 k-points): 14 s on 16 vCPUs (Intel Xeon).", "r²SCAN single point with independent-particle optics (10 atoms, 5×5×5 k-mesh, 82 bands, k·p interpolation between the k-points): 73 s on 4 vCPUs (Intel Xeon).", "r²SCAN single point with independent-particle optics (10 atoms, 5×5×5 k-mesh, 1 k-point for the optics, 20 empty bands): 32 s on 4 vCPUs (Intel Xeon).", "Together these used 11 vCPU-minutes."]}}